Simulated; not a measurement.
{"formula": "SrCu4TiO(PO4)4", "space_group": "P42_12", "property": "orbital make-up of the electronic states", "method": {"name": "r²SCAN+U (U = 3 eV on Cu and 1.4 eV on Ti), with Löwdin's projections of the states", "program": "our DFT code", "known_error": "In our tests on eleven compounds of Cr to Ni, VASP's U, which acts on other orbitals than our DFT code's, gave the d states 1 to 9 points more of the valence edge, in one made the lowest empty state another band's, and moved the d states' centre up by up to 0.4 eV and the anion's p down by up to 0.6 in the five where those were compared, while another choice of orbitals often changes a share by 10 to 60% of itself."}, "notes": ["Our DFT code projects the states on free atoms' orbitals, made orthogonal by Löwdin's method, and our own script averages over energy, so counts and shares are approximate.", "A shell's centre is the mean energy of the middle 80% of its filled states, over all its element's atoms, and its marks are the means around their 10% and 90% points. Its count includes its share of the bonds, so a formally empty shell has one too.", "What a shell has below the lowest energy that is counted, as in the 2s bands of N, O and F, is left out, so its count can be short.", "Energies are from the valence-band top, and states are counted down to −12 eV. A shell may have gaps between its marks, so its centre is a mean and needn't be a level. Weight in a distant band can pull a mark far out, and the centre too.", "The U lowers the filled states of the shell that it acts on and raises the empty ones, so these figures depend on its size.", "The shares of the highest filled and the lowest empty state are means over any states that are degenerate with them. Those within 0.3 eV can differ, since a flatter band nearby can outweigh that state.", "The rest of the states lies in shells that aren't named, such as most elements' outer s, or in no orbital, as between the atoms. Most metals' empty p shells aren't projected on, so their neighbours' counts and shares take in part of that weight.", "The empty d shell of Sr is projected on for the shares, and not for the counts.", "The d shell of Sr is wide enough to take in part of the neighbours' states, so its weight in the filled states can be too high.", "The remaining notes are on the crystal's structure and ground state.", "In our tests on ten oxides and oxychlorides of divalent Cu, the gap in r²SCAN with a U missed measured ones by 0.4 eV on average, and was from 1.0 too narrow to 0.4 too wide.", "r²SCAN+U can choose the wrong magnetic order, or give one to a crystal that really has none."], "caution": "The crystal's structure or ground state is in some doubt; see the notes after the results.", "values": {"filled_shells": {"Cu 3d": {"electrons_per_atom": 9.2, "centre_eV": -3.16, "lower_mark_eV": -5.4, "upper_mark_eV": -1.3}, "Ti 3d": {"electrons_per_atom": 2.0, "centre_eV": -3.04, "lower_mark_eV": -6.3, "upper_mark_eV": -1.0}, "P 3p": {"electrons_per_atom": 1.0, "centre_eV": -5.34, "lower_mark_eV": -6.7, "upper_mark_eV": -2.4}, "O 2p": {"electrons_per_atom": 5.1, "centre_eV": -3.0, "lower_mark_eV": -6.6, "upper_mark_eV": -0.6}}, "shares_within_0.3_eV_of_the_valence_band_top_percent": {"O 2p": 78, "Cu 3d": 18, "the rest": 3}, "shares_within_0.3_eV_of_the_conduction_band_bottom_percent": {"Cu 3d": 68, "O 2p": 24, "P 3p": 1, "Ti 3d": 1, "the rest": 6}, "shares_of_the_highest_filled_state_percent": {"O 2p": 80, "Cu 3d": 17, "the rest": 3}, "shares_of_the_lowest_empty_state_percent": {"Cu 3d": 69, "O 2p": 20, "Ti 3d": 2, "P 3p": 2, "the rest": 7}}, "structure": {"cell": {"a": 9.523, "c": 7.027}, "sites": [["Sr", "2a", 0, 0, 0], ["Cu", "8g", 0.0197, 0.2688, 0.3974], ["Ti", "2c", 0, 0.5, 0.9866], ["P", "8g", 0.1834, 0.7267, 0.7442], ["O", "2c", 0, 0.5, 0.2304], ["O", "8g", 0.0947, 0.6731, 0.9107], ["O", "8g", 0.1145, 0.8457, 0.2638], ["O", "8g", 0.1313, 0.6575, 0.5551], ["O", "8g", 0.1616, 0.187, 0.2327]], "relaxed_in": "r²SCAN+U (U = 3 eV on Cu and 1.4 eV on Ti)", "starting_structure": "a measured one from the Crystallography Open Database"}, "ground_state": {"method": "r²SCAN+U", "program": "our DFT code", "energy_above_hull_meV_per_atom": 0, "magnetic_order": "antiferromagnetic"}, "notes_on_the_results": {"notes": ["The remaining notes are on the crystal's structure and ground state.", "In rougher runs, whose k-points may differ, another magnetic order has nearly the lowest one's energy, and a gap in r²SCAN+U that is about 0.5 eV narrower.", "The electrons with a U may settle in several states, and this is the lowest that a search found in this cell."]}, "run_times": {"this_property": ["Our DFT code, r²SCAN+U single point with density of states, 2 runs (54 atoms, 36 k-points, 288-point k-mesh for the density of states, spin-polarised): 16 to 20 min each on 16 vCPUs (AMD EPYC).", "Of these, the runs added for the analysis of the shells (methods run: r²SCAN+U) used 5.3 vCPU-hours.", "Of these, the runs added for the analysis of the band edges (methods run: r²SCAN+U) used 4.3 vCPU-hours.", "A calculation may also rest on runs that weren't added for it."]}}